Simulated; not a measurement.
{"formula": "Y3NiSn3Ge2", "space_group": "P-62m", "property": "orbital make-up of the electronic states", "method": {"name": "r²SCAN, with Löwdin's projections of the states", "program": "our DFT code", "known_error": "In our tests on 61 crystals, our DFT code and VASP agreed within 0.05 eV on a centre and 1 point on a share nine times in ten, but another choice of orbitals often changes a share by 10 to 60% of itself, and typically moves a centre by 0.1 eV, or by 0.3 for an early metal's d and 0.7 for a metal's p."}, "notes": ["Our DFT code projects the states on free atoms' orbitals, made orthogonal by Löwdin's method, and our own script averages over energy, so counts and shares are approximate.", "A shell's centre is the mean energy of the middle 80% of its filled states, over all its element's atoms, and its marks are the means around their 10% and 90% points. Its count includes its share of the bonds, so a formally empty shell has one too.", "Energies are from the Fermi level, and states are counted down to −12 eV, or −17 for Y 4d, Sn 5s, Sn 5p, Ge 4s and Ge 4p. A shell may have gaps between its marks, so its centre is a mean and needn't be a level. Weight in a distant band can pull a mark far out, and the centre too.", "Densities of states are of both spins, and are converged to about 5%, except beside narrow peaks and in dips. Those at the Fermi level are averaged over about 0.1 eV, so beside a steep edge they take in its tail.", "The rest of the states lies in shells that aren't named, such as most elements' outer s, or in no orbital, as between the atoms. Most metals' empty p shells aren't projected on, so their neighbours' counts and shares take in part of that weight.", "The d shell of Y is wide enough to take in part of the neighbours' states, so its weight in the filled states and at the Fermi level can be too high.", "These states are calculated without spin–orbit coupling, which would split Sn 5p."], "values": {"filled_shells": {"Y 4d": {"electrons_per_atom": 2.1, "centre_eV": -2.7, "lower_mark_eV": -8.0, "upper_mark_eV": -0.3}, "Ni 3d": {"electrons_per_atom": 9.0, "centre_eV": -2.01, "lower_mark_eV": -3.1, "upper_mark_eV": -0.9}, "Sn 5s": {"electrons_per_atom": 1.4, "centre_eV": -7.75, "lower_mark_eV": -10.6, "upper_mark_eV": -2.2}, "Sn 5p": {"electrons_per_atom": 2.7, "centre_eV": -3.63, "lower_mark_eV": -8.0, "upper_mark_eV": -1.0}, "Ge 4s": {"electrons_per_atom": 1.4, "centre_eV": -8.71, "lower_mark_eV": -10.5, "upper_mark_eV": -3.5}, "Ge 4p": {"electrons_per_atom": 3.0, "centre_eV": -2.99, "lower_mark_eV": -6.4, "upper_mark_eV": -1.1}}, "states_at_the_fermi_level_per_eV_per_atom": 0.55, "mean_states_per_eV_per_atom_in_ranges_from_the_fermi_level": {"−1.5 to 0 eV": 0.43, "−0.3 to 0 eV": 0.54, "0 to 0.3 eV": 0.6, "0 to 1.5 eV": 0.59}, "shares_at_the_fermi_level_percent": {"Y 4d": 42, "Sn 5p": 19, "Ge 4p": 13, "Ni 3d": 11, "Sn 5s": 6, "Ge 4s": 3, "the rest": 5}, "states_at_the_fermi_level_per_eV_per_atom_of_its_element": {"Y 4d": 0.7, "Ni 3d": 0.55, "Sn 5s": 0.1, "Sn 5p": 0.31, "Ge 4s": 0.08, "Ge 4p": 0.33}}, "structure": {"cell": {"a": 7.473, "c": 4.126}, "sites": [["Y", "3f", 0.3972, 0, 0], ["Ni", "1a", 0, 0, 0], ["Sn", "3g", 0.7607, 0, 0.5], ["Ge", "2d", "1/3", "2/3", 0.5]], "relaxed_in": "r²SCAN", "starting_structure": "a calculated one from the Alexandria database"}, "ground_state": {"method": "r²SCAN", "program": "our DFT code", "energy_above_hull_meV_per_atom": 108, "magnetic_order": "none"}, "notes_on_the_results": {"notes": ["Within 1.5 eV of the Fermi level the density of states, per eV and atom and averaged over about 0.1 eV, is highest (0.82) at +1.45 eV. Within 1.5 eV of the Fermi level it is lowest (0.16) at −1.25 eV."]}, "run_times": {"this_property": ["Our DFT code, r²SCAN single point with density of states (9 atoms, 324 k-points, 1,600-point k-mesh for the density of states): 20 s on 16 vCPUs (AMD EPYC)."]}}